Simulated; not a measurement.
{"formula": "Ba3MgSb2O9", "space_group": "P6_3/mmc", "property": "point defect", "of": {"defect": "La on Ba's site", "site": ["Ba", "2b", 0, 0, 0.25]}, "method": {"name": "DD-RSH-CAM supercell at one k-point, with the atoms held where r²SCAN left them after a search in PBEsol, and corrected for its size", "program": "Our DFT code for the hybrid's energies, with VASP 6.6.1 for the search and the defect's orbitals, our DFT code for the band gap and the permittivities, and pydefect 0.10.1 for the correction", "known_error": "Seventeen donors' levels were 0.19 eV from measured ones on average, but the six deeper than 0.1 eV were 0.4 off and the worst 1.7. Those checks against measurement, and any on this hybrid's levels in the notes, took its energies from VASP, and weren't repeated with our DFT code's, which are used here."}, "notes": ["Charges from +1 to −1 were calculated, in a supercell of 90 atoms whose images lie 10.1 Å apart. There, at one mean-value k-point, away from Γ, VASP relaxed twelve defect structures with PBEsol, and then, with r²SCAN, the best at each charge that the defect held. A relaxation stops, often at its first step in the second functional, once it is predicted to gain under 4 meV more in the first or 8 meV in the second, and that gain is counted. One that runs out of steps may have up to 50 meV left. The size correction (after Kumagai and Oba) uses a static permittivity of 16 to 20 by axis. Of two sites it is on the one that is lowest at a charge of +1, by 0.06 eV in PBEsol. Its other charges were started only there, and on another site its levels may differ.", "This La has its usual valence at a charge of +1, so at −1 the last electrons may be trapped on the host's atoms beside it. Only the nearest neighbours are listed, so longer bonds may be left out.", "In our tests on nine oxides of Zn, Cd or main-group metals, DD-RSH-CAM's gap was always wider than the measured one, by 0.7 eV on average. So this gap may be too wide, and levels may lie nearer one edge or both than is given.", "The remaining notes are on the crystal's structure and ground state.", "The gap in r²SCAN is typically 20 to 30% too narrow, by our tests."], "caution": "Some of these results are doubtful; see the notes after them.", "structure": {"cell": {"a": 5.859, "c": 14.459}, "sites": [["Ba", "2b", 0, 0, 0.25], ["Ba", "4f", "1/3", "2/3", 0.0891], ["Mg", "2a", 0, 0, 0], ["Sb", "4f", "1/3", "2/3", 0.6512], ["O", "6h", 0.5185, 0.037, 0.25], ["O", "12k", 0.1692, 0.3384, 0.5837]], "relaxed_in": "r²SCAN", "starting_structure": "a measured one from the Crystallography Open Database"}, "values": {"host_band_gap_eV": 6.45, "stable_charges": [1, -1], "transition_levels": [{"charges": "+1/-1", "above_valence_band_eV": 5.39, "below_conduction_band_eV": 1.06}]}, "ground_state": {"method": "r²SCAN", "program": "our DFT code", "energy_above_hull_meV_per_atom": 0, "magnetic_order": "none"}, "notes_on_the_results": {"notes": ["VASP then ran DD-RSH-CAM on four of the defect's structures and on the perfect cell, with the atoms held. Those are the states that were stable in r²SCAN or might become so, with any other spin that lay lowest in PBEsol but that neither of the two could hold, and the hybrid hasn't tested any other charge. The valence-band top is the perfect cell's highest level, moved by r²SCAN's step from its k-point to the true top, and the gap of 6.5 eV is DD-RSH-CAM's by our DFT code. These values leave out spin–orbit coupling, which hardly changes the ground state's gap. DD-RSH-CAM's share of exact exchange falls from 100% at short range to 27% at long range, which is the inverse of the crystal's electronic permittivity, and is half way between at 0.3 Å. Our DFT code then ran each of VASP's DD-RSH-CAM supercells again, with its own PAW files, starting from VASP's spins, and sought no other spin. The hybrid's energies and forces, the potentials for its size corrections and the perfect cell's levels are all our DFT code's. VASP's runs give only the shapes and heights of the defect's orbitals, which decide whether a state counts, and the atoms' shares of the spin.", "As the Fermi level rises through the gap, the defect's charge goes from +1 to −1. (+1/−1) lies 5.39 eV above the valence-band top and 1.06 eV below the conduction-band bottom. It takes more than one electron at once (negative U), and there the charge 0 lies 0.69 eV higher.", "Counting from the valence-band top, the study from r²SCAN's energies, in HSE06's gap of 4.8 eV, has (+1/0) at 4.11 eV; (0/−1) unsettled at 4.45 eV. That puts (+1/0) 0.70 eV below HSE06's conduction-band bottom. That study's energy at a charge of 0 isn't plain r²SCAN's, whose self-interaction tends to spread a carrier. The trapped electron's energy is taken from its orbital, as calculated in the same structure without that carrier. Not all of that study's levels are settled. That study's figures are by VASP.", "At a charge of +1, it has 12 O at 2.76 to 2.87 Å, where Ba had 12 O at 2.94 Å. At a charge of −1, it has 8 O at 2.47 to 2.95 Å, where Ba had 12 O at 2.94 Å (of which 4 O are now 3.17 to 3.51 Å away), and lies 0.4 Å off the site.", "At a charge of −1, DD-RSH-CAM leaves a force of 0.7 eV/Å, net of any in the perfect cell, on an atom, so that state might gain up to some tenths of an eV by relaxing. With self-interaction taken out, the study in r²SCAN traps an electron 0.70 eV from the conduction-band bottom, at a charge of 0. Methods can differ by half an eV or more on such a carrier, even on one structure.", "Where La has a partly filled d or f shell, its levels are less sure, since its structures and spins come from semilocal functionals, and a hybrid too can misplace such a shell. At a charge of −1 the extra electrons spread widely from each of the search's usual starting structures that settled in PBEsol, whose conduction band lies too low. So four distorted starting structures were relaxed again at a k-point where that band lies 0.62 eV higher. The lowest structure that kept those electrons localised was relaxed in r²SCAN at the usual k-point, and kept them there too."]}, "run_times": {"this_property": ["Our DFT code, r²SCAN DFPT permittivity and Born charges with their ground state (30 atoms, 32 k-points, further k-points of its own for the field's response): 28 s on 16 vCPUs (AMD EPYC).", "Our DFT code, RPA@r²SCAN dielectric matrix at one q-point with its ground state (30 atoms, 4 k-points, 1,793 empty bands, 150 eV screening cutoff): 85 s on 16 vCPUs (AMD EPYC).", "Our DFT code, DD-RSH-CAM single point (30 atoms, 32 k-points): 2.3 min on 16 vCPUs (AMD EPYC).", "Our DFT code, DD-RSH-CAM's screened stand-in single point with band energies (30 atoms, 32 k-points, bands at 1 k-point): 2.7 min on 16 vCPUs (AMD EPYC).", "Our DFT code, HSE06 single point with band energies (30 atoms, 32 k-points, bands at 1 k-point): 1.9 min on 16 vCPUs (AMD EPYC).", "Our DFT code, r²SCAN single point with band energies (30 atoms, 50 k-points, bands at 4 k-points): 24 s on 4 vCPUs (AMD EPYC).", "Our DFT code, r²SCAN DFPT Γ-point phonons, permittivity and Born charges with their ground state (30 atoms, 32 k-points, further k-points of its own for the field's response): 2.5 min on 16 vCPUs (Intel Xeon).", "pydefect, finite-size charge corrections, 20 runs: 2 to 5 s each on 4 vCPUs, summing to 55 s.", "Our DFT code, DD-RSH-CAM single point of a supercell, 5 runs (90 atoms, 1 k-point): from 6.1 min to 31 min (spin-polarised) on 4 vCPUs (Intel Xeon), summing to 77 min.", "Its runs, timed or not, include those on the perfect crystal, and the semilocal search for the defect's structures."]}}